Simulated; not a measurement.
{"formula": "LaGd2Mg3CdIn2", "space_group": "Amm2", "property": "orbital make-up of the electronic states", "method": {"name": "r²SCAN, with Löwdin's projections of the states", "program": "our DFT code", "known_error": "In our tests on 61 crystals, our DFT code and VASP agreed within 0.05 eV on a centre and 1 point on a share nine times in ten, but another choice of orbitals often changes a share by 10 to 60% of itself, and typically moves a centre by 0.1 eV, or by 0.3 for an early metal's d and 0.7 for a metal's p."}, "notes": ["Our DFT code projects the states on free atoms' orbitals, made orthogonal by Löwdin's method, and our own script averages over energy, so counts and shares are approximate.", "A shell's centre is the mean energy of the middle 80% of its filled states, over all its element's atoms, and its marks are the means around their 10% and 90% points. Its count includes its share of the bonds, so a formally empty shell has one too.", "In our tests against measurement (in arXiv:1505.05245 and arXiv:2007.11150), r²SCAN put the d states of Zn and Cd 1.6 to 3.2 eV too high.", "r²SCAN puts Gd's filled 4f states about 3 eV too high, and its empty ones too low.", "Energies are from the Fermi level, and states are counted down to −12 eV, or −17 for La 5d, Gd 5d, Cd 4d, In 5s and In 5p. A shell may have gaps between its marks, so its centre is a mean and needn't be a level. Weight in a distant band can pull a mark far out, and the centre too.", "Densities of states are of both spins, and are converged to about 5%, except beside narrow peaks and in dips. Those at the Fermi level are averaged over about 0.1 eV, so beside a steep edge they take in its tail.", "The rest of the states lies in shells that aren't named, such as most elements' outer s, or in no orbital, as between the atoms. Most metals' empty p shells aren't projected on, so their neighbours' counts and shares take in part of that weight.", "The d shells of La and Gd are wide enough to take in part of the neighbours' states, so their weight in the filled states and at the Fermi level can be too high.", "The f shell of La is empty in the free atom, so its count is mixed in from other states, and its weight in the filled states and at the Fermi level depends much on the projection.", "These states are calculated without spin–orbit coupling, which would split Gd 4f and In 5p.", "The remaining notes are on the crystal's structure and ground state.", "r²SCAN can choose the wrong magnetic order in a metal."], "structure": {"cell": {"a": 4.733, "b": 13.386, "c": 7.588}, "sites": [["La", "2a", 0, 0, 0], ["Gd", "4d", 0, 0.2123, 0.3661], ["Mg", "2b", 0.5, 0, 0.3358], ["Mg", "4e", 0.5, 0.1199, 0.6937], ["Cd", "2a", 0, 0, 0.5639], ["In", "4e", 0.5, 0.1705, 0.0782]], "relaxed_in": "r²SCAN", "starting_structure": "a calculated one from the Open Quantum Materials Database"}, "values": {"filled_shells": {"La 5d": {"electrons_per_atom": 2.5, "centre_eV": -1.36, "lower_mark_eV": -4.5, "upper_mark_eV": -0.2}, "La 4f": {"electrons_per_atom": 0.1, "centre_eV": -0.83, "lower_mark_eV": -3.0, "upper_mark_eV": -0.1}, "Gd 5d": {"electrons_per_atom": 2.3, "centre_eV": -1.35, "lower_mark_eV": -4.6, "upper_mark_eV": -0.2}, "Gd 4f": {"electrons_per_atom": 7.0, "centre_eV": -5.68, "lower_mark_eV": -5.7, "upper_mark_eV": -5.6}, "Cd 4d": {"electrons_per_atom": 9.9, "centre_eV": -8.9, "lower_mark_eV": -9.0, "upper_mark_eV": -8.8}, "In 5s": {"electrons_per_atom": 1.3, "centre_eV": -5.41, "lower_mark_eV": -6.4, "upper_mark_eV": -3.0}, "In 5p": {"electrons_per_atom": 2.9, "centre_eV": -1.37, "lower_mark_eV": -3.3, "upper_mark_eV": -0.3}}, "states_at_the_fermi_level_per_eV_per_atom": 0.43, "mean_states_per_eV_per_atom_in_ranges_from_the_fermi_level": {"−1.5 to 0 eV": 0.77, "−0.3 to 0 eV": 0.7, "0 to 0.3 eV": 0.3, "0 to 1.5 eV": 1.15}, "shares_at_the_fermi_level_percent": {"Gd 5d": 34, "In 5p": 24, "La 5d": 17, "La 4f": 2, "Gd 4f": 1, "the rest": 21}, "states_at_the_fermi_level_per_eV_per_atom_of_its_element": {"La 5d": 0.67, "La 4f": 0.072, "Gd 5d": 0.66, "Gd 4f": 0.028, "Cd 4d": 0.004, "In 5s": 0.008, "In 5p": 0.47}}, "ground_state": {"method": "r²SCAN", "program": "our DFT code", "energy_above_hull_meV_per_atom": 0, "magnetic_order": "antiferromagnetic"}, "notes_on_the_results": {"notes": ["Within 1.5 eV of the Fermi level the density of states, per eV and atom and averaged over about 0.1 eV, is highest (6.31) at the upper end of that range. Within 1.5 eV of the Fermi level it is lowest (0.23) at +0.35 eV."]}, "run_times": {"this_property": ["Our DFT code, r²SCAN single point with density of states (18 atoms, 120 k-points, 630-point k-mesh for the density of states, spin-polarised): 4.6 min on 16 vCPUs (Intel Xeon)."]}}